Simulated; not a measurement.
{"formula": "AgBiSe2", "space_group": "R-3m", "property": "point defect", "of": {"defect": "Bi on Se's site"}, "method": {"name": "HSE06 supercell at one k-point, with the atoms held where r²SCAN left them after a search in PBEsol, and corrected for its size", "program": "VASP 6.6.1, with our DFT code for the band gap and the permittivities, our DFT code for the step to the valence-band top, and pydefect 0.10.1 for the correction", "known_error": "This sort of defect wasn't checked systematically, but donors' levels deeper than 0.1 eV were 0.3 eV from measured ones on average, and anion vacancies' 0.5 eV. Any check of this hybrid's levels against measurement, here or in the notes, used r²SCAN's step from the supercell's highest filled level to the valence-band top. None was repeated with the hybrid's own step, which is used here. That step is calculated in our DFT code, and is taken to be the same in VASP."}, "notes": ["Charges from +1 to −1 were calculated, in a supercell of 48 atoms whose images lie 10.9 Å apart. There, at one mean-value k-point, away from Γ, VASP relaxed ten defect structures with PBEsol, and then, with r²SCAN, the best at each charge that the defect held. A relaxation stops, often at its first step in the second functional, once it is predicted to gain under 4 meV more in the first or 8 meV in the second, and that gain is counted. One that runs out of steps may have up to 50 meV left. The size correction (after Kumagai and Oba) uses a static permittivity of 41 to 105 by axis.", "Only the nearest neighbours are listed, so longer bonds may be left out.", "The remaining notes are on the crystal's structure and ground state.", "A measured crystal that otherwise matches it is reported with a distortion to a lower symmetry, which the calculated one lacks.", "r²SCAN puts Cu's and Ag's filled d levels too high, so such a compound's gap is typically 0.6 to 1.1 eV too narrow, and can close.", "With spin–orbit coupling a gap in r²SCAN is usually too narrow, so it needn't be nearer the real one than the gap without."], "caution": "Some of these results are doubtful; see the notes after them.", "values": {"host_band_gap_eV": 0.72, "stable_charges": [0, -1], "further_charges_may_be_stable": true, "transition_levels": [{"charges": "0/-1", "above_valence_band_eV": null, "below_conduction_band_eV": null}]}, "structure": {"cell": {"a": 4.171, "c": 19.801}, "sites": [["Ag", "3a", 0, 0, 0], ["Bi", "3b", 0, 0, 0.5], ["Se", "6c", 0, 0, 0.2538]], "relaxed_in": "r²SCAN", "starting_structure": "a measured one from the Crystallography Open Database"}, "ground_state": {"method": "r²SCAN", "program": "our DFT code", "energy_above_hull_meV_per_atom": 0, "magnetic_order": "none"}, "notes_on_the_results": {"notes": ["VASP then ran HSE06 on three of the defect's structures and on the perfect cell, with the atoms held. Those are the states that were stable in r²SCAN or might become so, and the hybrid hasn't tested any other charge. The valence-band top is the perfect cell's highest level, moved by HSE06's own step from its k-point to the true top, and the gap of 0.7 eV is HSE06's by our DFT code. These values leave out spin–orbit coupling, which narrows the ground state's gap by 0.28 eV. The step from the perfect cell's highest filled level to the valence-band top is 0.53 eV, by two HSE06 runs in our DFT code on r²SCAN's structures: the perfect supercell at its one k-point, and the crystal's own cell on a k-mesh. Having only one k-point shifts that level, usually downwards through the exact exchange, and counting the step from it cancels that error.", "A carrier that is widely spread in r²SCAN isn't shown to be localised in the hybrid. In so small a cell its exchange with itself and the size correction then make its level too deep, so that isn't settled. In our tests such acceptors came out 0.15 to 0.35 eV deeper than measured.", "A charge of +1 isn't counted, since its last carriers may belong to the host, and stay near the defect only in so small a cell. But it may be a real state of the defect.", "As the Fermi level rises through the gap, the defect's charge seems to go from +1 to 0, then −1. (+1/0) isn't settled, and came out 0.02 eV above the valence-band top and 0.71 eV below the conduction-band bottom. (0/−1) isn't settled, and came out 0.03 eV above the valence-band top and 0.69 eV below the conduction-band bottom.", "Counting from the valence-band top, the study from r²SCAN's energies, in the same gap, has (0/−1) shallow, under 0.01 eV from the valence-band top by a hydrogen-like model.", "At a charge of −1, it has 3 Ag at 2.92 Å and 3 Bi at 3.06 to 3.10 Å, where Se had 3 Ag at 2.88 Å and 3 Bi at 2.96 Å, and lies 0.3 Å off the site. At a charge of 0, with one unpaired electron and 34% of the atoms' spin on one Bi, it has 3 Ag at 2.93 Å and 3 Bi at 3.11 to 3.18 Å, where Se had 3 Ag at 2.88 Å and 3 Bi at 2.96 Å, and lies 0.3 Å off the site. At a charge of +1, it has 3 Ag at 2.91 Å and 3 Bi at 3.13 to 3.28 Å, where Se had 3 Ag at 2.88 Å and 3 Bi at 2.96 Å, and lies 0.3 Å off the site.", "The remaining notes are on the crystal's structure and ground state.", "The crystal's relaxation began in space group P-3m1 with 12 atoms in the primitive cell, and ended within 0.03 Å of the higher symmetry of space group R-3m.", "Learned potentials relaxed some other structures of this formula and put them higher, and DFT didn't calculate them, so one may still be lower."]}, "run_times": {"this_property": ["Our DFT code, HSE06 single point with band energies (4 atoms, 196 k-points, bands at 7 k-points): 80 s on 16 vCPUs (AMD EPYC).", "Our DFT code, HSE06 single point (4 atoms, 196 k-points): 23 s on 16 vCPUs (AMD EPYC).", "Our DFT code, r²SCAN single point with band energies (4 atoms, 196 k-points, bands at 4 k-points): 7 s on 4 vCPUs (AMD EPYC).", "Our DFT code, r²SCAN DFPT Γ-point phonons, permittivity and Born charges with their ground state (4 atoms, 256 k-points, 1,372-point k-mesh for the density and further k-points of its own for the field's response): 53 s on 16 vCPUs (AMD EPYC).", "pydefect, finite-size charge corrections, 11 runs: 2 to 3 s each on 4 vCPUs, summing to 29 s.", "Our DFT code, HSE06 single point of the perfect supercell for the step to the valence-band top (48 atoms, 1 k-point): 30 s on 16 vCPUs (Intel Xeon).", "Our DFT code, HSE06 single point with band edges for the step to the valence-band top (4 atoms, 196 k-points): 18 s on 16 vCPUs (Intel Xeon).", "Its runs, timed or not, include those on the perfect crystal, and the semilocal search for the defect's structures."]}}